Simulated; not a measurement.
{"formula": "OsO4", "space_group": "C2/c", "property": "a structure, formation energy and energy above competing phases from up to four learned potentials", "method": {"name": "a look by learned potentials, starting from the crystal as relaxed in r²SCAN+rVV10", "program": "UPET 0.3.1; MACE 0.3.16; ASE 3.30", "run_in": "the learned potential PET-MAD", "as_run": ["Learned potentials relaxed the crystal again, with its symmetry kept, so the structure and all values here come from their relaxations and not from DFT's. They give no moments and no gap. This is PET-MAD's structure."], "in_general": "Up to four learned potentials, and not DFT, relax the crystal, its elements and its likeliest competing phases: PET-MAD 1.6 and PET-OMATPES, which learned r²SCAN, and PET-OMat and MACE-MPA-0, which learned PBE. The first that suits it gives the values. None has dispersion or tells magnetic orders apart. For nine in ten dense, nonmagnetic crystals, volume was within 1% of r²SCAN's, and energy above competing phases within 25 meV per atom. ASE relaxes each structure, and our own scripts compare their energies. A gas is taken as a solid, with a fixed correction to r²SCAN's gas in the potentials that learned that functional.", "caveats": ["This crystal's bonds form no network in three dimensions. If its parts are held together only weakly, the volume can be far off, since the energy then changes little with the gaps between them and no potential has dispersion.", "An early structure has it in C2. This is the later one, in C2/c."]}, "notes": ["potential | learned from | space group | volume (Å³ per atom) | formation energy (eV per atom) | height above the lowest mixture (meV per atom) | height above the formula's lowest other listed structure (meV per atom)", "Fixed settings of the potentials' relaxations of a crystal and its competing phases, unless a run says otherwise: BFGS moves the atoms and the cell together, in steps of up to 0.15 Å, until the forces are under 0.003 eV/Å or ten energies in a row lie within 0.04 meV per atom. It stops after 300 steps, or fewer in a cell of over 20 atoms, and has then settled only if its energy moved by under 2 meV per atom in the last fifth of those steps."], "caution": "Some of these results are doubtful; see the notes after them.", "structure": {"cell": {"a": 9.172, "b": 4.332, "c": 8.329, "beta": 116.58}, "sites": [["Os", "4e", 0, 0.2453, 0.25], ["O", "8f", 0.1186, 0.0182, 0.4267], ["O", "8f", 0.1199, 0.4722, 0.1921]], "relaxed_in": "r²SCAN+rVV10", "starting_structure": "a calculated one from the Materials Project"}, "values": {"volume_in_a_learned_potential_at_its_own_relaxed_structure_in_Å³_per_atom": 16.56, "formation_energy_in_a_learned_potential_at_its_own_relaxed_structures_in_eV_per_atom": -1.009, "energy_above_competing_phases_in_a_learned_potential_at_its_own_relaxed_structures_in_meV_per_atom": -184}, "notes_on_the_results": {"notes": ["Learned potentials relaxed the crystal again, with its symmetry kept, so the structure and all values here come from their relaxations and not from DFT's. They give no moments and no gap. This is PET-MAD's structure.", "Relaxed OsO₄: space group C2/c, 10 atoms in the primitive cell, 16.56 Å³ per atom, 5.10 g/cm³", "{\"group\": \"C2/c\", \"cell\": {\"a\": 9.331, \"b\": 4.59, \"c\": 8.633, \"beta\": 116.38}, \"sites\": [[\"Os\", \"4e\", 0, 0.2449, 0.25], [\"O\", \"8f\", 0.1153, 0.0301, 0.4204], [\"O\", \"8f\", 0.1181, 0.4597, 0.1945]]}", "Neighbours: Os has 4 O at 1.70 Å [OsO₄ tetrahedron]. O1 has 1 Os at 1.70 Å. O2 has 1 Os at 1.70 Å.", "The strongest bonds, judged by their lengths, form separate OsO₄ groups, and the shortest contact between those is O–O at 3.03 Å.", "PET-MAD | r²SCAN | C2/c | 16.56 | −1.009 | −184 | 0", "PET-OMATPES | r²SCAN | C2/c | 16.00 | −0.894 | −152 | 0", "PET-OMat | PBE | C2/c | 19.39 | −0.972 | −209 | 1", "MACE-MPA-0 | PBE | C2/c | 21.43 | −0.911 | −204 | 0", "Each potential's energies are on its own scale. It relaxed the elements too, and the listed phases that were likeliest to compete: one compound of another formula and 2 other structures of this formula. In PET-MAD the energy above these competing phases is −184 meV per atom, which is the height above the mixture. The crystal lies within 5 meV per atom of the lowest other listed structure in that potential, which counts as a tie.", "In PET-MAD, PET-OMATPES and PET-OMat, the lowest mixture is 80% OsO₃ (structure by analogy, space group Pm-3m) and 20% elemental O (based on a solid in space group C2/m), by atoms. In MACE-MPA-0, it is 80% OsO₃ (structure by analogy, space group Pm-3m) and 20% elemental O (based on a solid in space group Cmmm, relaxed from C2/m), by atoms. In PET-MAD, PET-OMat and MACE-MPA-0, the formula's lowest other listed structure is OsO₄ (structure by analogy, space group P-43n). In PET-OMATPES, it is OsO₄ (from the Materials Project, space group I-42m, relaxed from C2).", "The two that learned r²SCAN differ by 3% in volume, so the structure above is doubtful, and the other's may be the nearer to r²SCAN's own. In PET-OMat and MACE-MPA-0, which learned PBE, the volume is at least 17% larger than in PET-MAD and PET-OMATPES, which learned r²SCAN, where about 2% is usual. This crystal's bonds form no network in three dimensions. If its parts are held together only weakly, the volume can be far off, since the energy then changes little with the gaps between them and no potential has dispersion.", "Relaxing the crystal took 21 steps in PET-MAD, 24 steps in PET-OMATPES (from PET-MAD's result), 26 steps in PET-OMat and 53 steps in MACE-MPA-0."], "on_the_method": {"caveats": ["The two that learned r²SCAN differ by 3% in volume, so the structure above is doubtful, and the other's may be the nearer to r²SCAN's own."]}}, "run_times": {"this_calculation": ["The learned potentials MACE-MPA-0, PET-MAD, PET-OMat and PET-OMATPES, relaxation in each, 8 runs: from 20 s (4 atoms) to 48 s (8 atoms) on 4 vCPUs (AMD EPYC), summing to 4.0 min."]}}